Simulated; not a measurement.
{"formula": "TeSeO4", "space_group": "Cc", "property": "Seebeck coefficient against doping and temperature", "of": {"carriers": "holes"}, "method": {"name": "Boltzmann equation at a constant relaxation time, on r²SCAN's bands with spin–orbit coupling", "program": "The DFT code and BoltzTraP2 26.3.1", "known_error": "In our only tests with gaps over 1 eV in r²SCAN, on three oxides and TiCoSb, whose gaps reach 2.2 eV, it fell short of all 14 measured coefficients, typically by a third."}, "notes": ["BoltzTraP2 interpolated the bands from 633 k-points that symmetry leaves distinct, and misses further points near the edges by about 2 meV.", "Each mass is that of one parabolic band with as many holes and the same conductivity or Seebeck coefficient.", "The values without an axis are for grains of all orientations side by side. In so low a symmetry the axes are the conductivity's principal ones, which are found anew at each doping and temperature.", "While one sign of carrier conducts, the coefficient depends on how the relaxation time changes with energy, and not on its length. The second set of values has scattering in proportion to the density of states, which in doped crystals missed measurements by more, nearly always falling short, and sometimes had the wrong sign.", "Doping only moves the Fermi level in the static crystal's bands, which is crude at 10²¹ per cm³. Phonon drag and polarons are left out, and whether the crystal can be so doped or so heated isn't calculated.", "The remaining notes are on the crystal's structure and ground state.", "The gap in r²SCAN is typically 20 to 30% too narrow, by our tests.", "With spin–orbit coupling a gap in r²SCAN is usually too narrow, so it needn't be nearer the real one than the gap without."], "caution": "Some of these results are doubtful; see the notes after them.", "values": {"net_doping_per_cm3": [1e+18, 1e+19, 1e+20, 1e+21], "seebeck_coefficient_microvolt_per_K": {"300 K": [694, 496, 300, 117], "600 K": [759, 560, 362, 166], "900 K": [792, 594, 395, 198]}, "seebeck_coefficient_with_scattering_by_density_of_states_microvolt_per_K": {"300 K": [633, 435, 244, 96], "600 K": [736, 538, 342, 160], "900 K": [788, 590, 393, 203]}, "seebeck_coefficient_by_axis_microvolt_per_K": {"best conducting": {"300 K": [691, 493, 296, 110], "600 K": [754, 556, 358, 162], "900 K": [794, 596, 398, 203]}, "second": {"300 K": [701, 503, 308, 126], "600 K": [765, 566, 368, 169], "900 K": [787, 589, 390, 188]}, "third": {"300 K": [684, 486, 293, 122], "600 K": [766, 568, 370, 178], "900 K": [799, 601, 403, 205]}}, "conductivity_over_relaxation_time_1e18_per_ohm_m_s": {"300 K": [0.014, 0.14, 1.4, 12], "600 K": [0.011, 0.11, 1.1, 10], "900 K": [0.0098, 0.098, 0.98, 9.2]}, "conductivity_over_relaxation_time_by_axis_1e18_per_ohm_m_s": {"best conducting": {"300 K": [0.024, 0.24, 2.3, 21], "600 K": [0.019, 0.19, 1.8, 17], "900 K": [0.016, 0.16, 1.6, 15]}, "second": {"300 K": [0.014, 0.14, 1.4, 13], "600 K": [0.013, 0.13, 1.2, 12], "900 K": [0.011, 0.11, 1.1, 10]}, "third": {"300 K": [0.0033, 0.033, 0.32, 2.7], "600 K": [0.0027, 0.027, 0.27, 2.5], "900 K": [0.0024, 0.024, 0.24, 2.3]}}, "fermi_level_below_the_valence_band_top_eV": {"300 K": [-0.14, -0.08, -0.02, 0.06], "600 K": [-0.34, -0.22, -0.1, 0.04], "900 K": [-0.56, -0.38, -0.2, 0.0]}, "conductivity_mass_in_electron_masses": {"300 K": [2.1, 2.1, 2.1, 2.3], "600 K": [2.5, 2.5, 2.5, 2.7], "900 K": [2.9, 2.9, 2.9, 3.1]}, "seebeck_mass_in_electron_masses": {"300 K": [4.7, 4.7, 4.7, 4.3], "600 K": [3.9, 3.9, 3.9, 3.5], "900 K": [3.4, 3.4, 3.3, 3.1]}, "highest_power_factor_over_relaxation_time_1e10_W_per_m_K2_s": {"300 K": 19, "600 K": 29, "900 K": 36}, "doping_at_that_power_factor_per_cm3": {"300 K": 5e+20, "600 K": 8e+20, "900 K": 1e+21}, "seebeck_coefficient_at_that_power_factor_microvolt_per_K": {"300 K": 164, "600 K": 182, "900 K": 198}, "gap_of_these_bands_eV": 3.28}, "structure": {"cell": {"a": 8.078, "b": 12.558, "c": 4.461, "beta": 123.4}, "sites": [["Te", "4a", 0, 0.1107, 0], ["Se", "4a", 0.0015, 0.3777, 0.2584], ["O", "4a", 0.1882, 0.3902, 0.1808], ["O", "4a", 0.3147, 0.1068, 0.3124], ["O", "4a", 0.4979, 0.4528, 0.885], ["O", "4a", 0.4988, 0.2544, 0.8238]], "relaxed_in": "r²SCAN", "starting_structure": "a measured one from the Crystallography Open Database"}, "ground_state": {"method": "r²SCAN", "program": "dft", "energy_above_hull_meV_per_atom": 0, "magnetic_order": "none"}, "notes_on_the_results": {"notes": ["The bands have a gap of 3.28 eV, against a gap of 3.41 eV without spin–orbit coupling.", "Within 0.3 eV of their top, the valence bands have maxima at a point near k = (0.18, 0.45, −0.5) (2 valleys, with one spin), at a point near k = (0.18, 0.48, −0.5) (2 valleys, with one spin), at a point near k = (0.17, 0.5, −0.5) (2 valleys, with one spin, 0.04 eV lower), at a point near k = (0.17, 0.47, −0.5) (2 valleys, with one spin, 0.04 eV lower) and further off at other points. Here k is in the reciprocal axes of the conventional cell. Valleys with a barrier of under 15 meV between them count as one. Where the coupling parts the spins, a valley that is named for a point may lie beside it.", "The highest power factor is sought among the dopings of 10¹⁷ to 10²¹ per cm³ that give the coefficient the carriers' own sign, and leave the Fermi level within 0.5 eV of the gap. At 900 K it is still rising at one of those limits.", "The remaining notes are on the crystal's structure and ground state.", "The crystal's structure is within 0.1 Å of space group Ima2.", "The crystal's relaxation began in space group P1 with 12 atoms in the primitive cell, and ended within 0.03 Å of the higher symmetry of space group Cc."]}, "run_times": {"this_property": ["r²SCAN+SOC single point with band energies, 3 runs (12 atoms, 45 k-points): from 99 s (bands at 106 k-points) to 2.2 min (bands at 267 k-points) on 16 vCPUs, summing to 5.8 min.", "BoltzTraP2, band interpolation and Boltzmann transport (12 atoms, 16 bands, 633 irreducible k-points): 14 s on 4 vCPUs (AMD EPYC).", "BoltzTraP2, band interpolation and search for valleys (12 atoms, 16 bands, 633 irreducible k-points): 9 s on 4 vCPUs (AMD EPYC).", "Together these used 95 vCPU-minutes."]}}